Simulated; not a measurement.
{"formula": "Ti3Ni2Al", "space_group": "Pmc2_1", "property": "plasma frequency and Fermi velocity", "method": {"name": "r²SCAN", "program": "The DFT code and BoltzTraP2 26.3.1", "known_error": "In our tests on 28 metals, its plasma frequencies missed the measured ones by 13% in the median and were mostly too high, most of all in the magnets Fe and FeSn, at 1.7 and 2.6 times the measured."}, "notes": ["BoltzTraP2 interpolated the bands from 3422 irreducible k-points. The sums over the Fermi surface are at 300 K, without spin–orbit coupling, averaged over magnetic domains. The plasma frequency is Drude's, unscreened. All electrons are taken to have one mean free path λ, which isn't calculated. Correlations that make electrons heavier are left out.", "These are the figures of the magnetic order that is given, and can change much with that order."], "caution": "The crystal's structure or ground state is in some doubt; see the notes after the results.", "structure": {"cell": {"a": 4.273, "b": 7.247, "c": 5.618}, "sites": [["Ti", "2a", 0, 0.0581, 0], ["Ti", "2a", 0, 0.3365, 0.3371], ["Ti", "2b", 0.5, 0.1719, 0.6784], ["Ni", "2a", 0, 0.337, 0.7649], ["Ni", "2b", 0.5, 0.1551, 0.2629], ["Al", "2b", 0.5, 0.4519, 0.0347]], "relaxed_in": "r²SCAN", "starting_structure": "a calculated one from the Alexandria database"}, "values": {"plasma_frequency_eV": 1.43, "rms_fermi_velocity_1e5_m_per_s": 1.41, "resistivity_times_mean_free_path_1e-16_ohm_m2": 38.1, "lowest_plasma_frequency_eV": 1.09, "highest_plasma_frequency_eV": 1.87, "resistivity_times_mean_free_path_along_best_axis_1e-16_ohm_m2": 24.6, "resistivity_times_mean_free_path_along_worst_axis_1e-16_ohm_m2": 70.3}, "ground_state": {"method": "r²SCAN", "program": "dft", "energy_above_hull_meV_per_atom": 87, "magnetic_order": "antiferromagnetic"}, "notes_on_the_results": {"notes": ["The plasma frequency is 1.87 eV along a, 1.20 along c and 1.09 along b, with a root mean square of 1.43. On their own k-mesh, these sums have 0.57 states per eV and atom at the Fermi level.", "The resistivity times λ is 24.6 × 10⁻¹⁶ Ω m² along a, 41.9 along c and 70.3 along b, with a harmonic mean of 38.1.", "The remaining notes are on the crystal's structure and ground state.", "Only some starts reach its moments, and DFT often gives such a metal moments that the real one lacks, so this one's may not be real."]}, "run_times": {"this_property": ["r²SCAN single point with band energies, 28 runs (24 atoms, 288 k-points, spin-polarised): from 2.0 min (bands at 72 k-points) to 9.2 min (bands at 285 k-points) on 16 vCPUs, summing to 2.0 h.", "BoltzTraP2, band interpolation and Boltzmann transport, 4 runs (24 atoms, 26 bands): from 7 s (72 irreducible k-points) to 14 s (1,208 irreducible k-points) on 4 vCPUs (AMD EPYC), summing to 35 s.", "BoltzTraP2, band interpolation and Boltzmann transport (24 atoms, 26 bands, 3,422 irreducible k-points): 77 s on 32 vCPUs (AMD EPYC).", "Together these used 32 vCPU-hours."]}}